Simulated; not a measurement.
{"material": "amorphous Ge₂₅Sb₁₇Se₄₄Te₁₄", "nominal_atomic_percent": {"Ge": 25.0, "Sb": 17.0, "Se": 44.0, "Te": 14.0}, "how_its_cells_were_made": "A learned potential (a NEP) cooled 6 melts of about 100 atoms (starting temperature 1200 K) at 0.7 K/ps, under 0.3 GPa, and another, PET-MAD, annealed them. VASP, in r²SCAN+rVV10 without spin, then relaxed each glass's atoms and volume at 0 K. The melts were cooled under a load, which was chosen to bring six trial glasses near their measured densities. So fast a quench leaves more disorder than a real glass has, and the composition may really crystallise or unmix.", "cell": "Number 3 of 6. One cell's values scatter about the glass's.", "atoms_in_the_cell": {"Ge": 24, "Sb": 16, "Se": 43, "Te": 14}, "structure": {"method": "A learned potential's quench, last relaxed in r²SCAN+rVV10 by our DFT code.", "cubic_cell_side_angstrom": 14.388, "positions_angstrom": {"Ge": [[5.49, 7.2, 8.09], [3.33, 4.86, 5.91], [13.67, 3.03, 8.85], [10.78, 11.06, 9.42], [12.81, 10.87, 6.65], [12.98, 0.52, 0.41], [4.64, 0.43, 13.0], [5.25, 14.23, 6.24], [10.29, 5.7, 0.15], [7.62, 0.79, 10.73], [13.67, 9.18, 0.21], [3.35, 11.19, 6.23], [13.38, 13.34, 4.58], [5.12, 10.56, 2.25], [10.66, 8.42, 12.13], [0.14, 3.89, 6.6], [2.96, 8.13, 12.09], [2.88, 9.7, 9.35], [5.72, 6.14, 10.3], [5.33, 7.27, 2.2], [9.54, 13.21, 12.4], [8.68, 5.62, 11.52], [1.32, 6.01, 9.26], [4.28, 12.89, 9.55]], "Sb": [[5.89, 12.56, 13.79], [0.59, 11.52, 3.41], [5.54, 3.95, 0.11], [10.47, 10.98, 5.32], [6.63, 2.27, 6.79], [11.26, 5.59, 7.22], [2.56, 8.56, 0.36], [1.81, 1.41, 5.81], [13.46, 13.18, 11.93], [12.56, 3.97, 1.8], [6.4, 8.74, 5.15], [5.93, 0.94, 2.51], [10.49, 2.0, 6.73], [2.3, 1.63, 10.51], [13.0, 7.6, 3.92], [14.06, 1.41, 3.86]], "Se": [[10.88, 6.37, 10.94], [5.73, 2.03, 11.57], [2.56, 4.09, 8.05], [7.02, 3.26, 2.15], [8.1, 0.74, 8.34], [4.02, 12.43, 1.29], [8.82, 3.85, 6.13], [2.14, 11.78, 8.46], [9.27, 9.9, 10.87], [8.69, 4.32, 13.5], [12.61, 9.73, 8.73], [11.26, 13.24, 10.37], [5.58, 5.57, 6.34], [0.39, 7.1, 0.45], [9.45, 11.82, 7.61], [14.36, 4.41, 10.65], [13.53, 13.11, 6.96], [1.12, 8.86, 10.67], [0.66, 0.51, 1.64], [13.42, 1.29, 12.6], [11.04, 13.2, 4.07], [11.27, 2.88, 9.09], [12.71, 9.54, 12.4], [9.47, 1.29, 12.04], [3.66, 2.81, 4.64], [12.1, 3.79, 5.45], [7.39, 12.85, 11.01], [3.4, 8.25, 7.52], [12.33, 12.68, 14.28], [9.65, 8.0, 14.23], [1.09, 10.7, 14.33], [3.89, 0.76, 8.6], [2.62, 13.9, 12.04], [3.9, 5.48, 1.55], [7.32, 6.92, 3.45], [2.02, 6.24, 4.63], [3.81, 1.96, 0.29], [7.11, 7.39, 11.79], [12.38, 4.96, 13.76], [13.9, 6.25, 7.2], [11.24, 1.72, 1.46], [10.38, 5.21, 2.45], [0.13, 0.78, 9.4]], "Te": [[7.83, 13.82, 0.99], [3.5, 5.54, 11.49], [7.5, 4.34, 9.62], [3.13, 13.45, 4.64], [4.74, 9.85, 11.14], [7.24, 11.07, 3.73], [3.53, 8.8, 3.53], [0.4, 9.6, 5.46], [10.59, 7.62, 5.33], [5.79, 11.92, 7.35], [7.64, 0.42, 4.78], [7.78, 8.39, 7.64], [6.01, 9.01, 0.31], [12.1, 9.66, 2.28]]}}, "density": {"method": "The volume that VASP's r²SCAN+rVV10 gave after the learned potential's quench.", "known_error": "It was about 4% under the measured density in 32 chalcogenide glasses and films.", "g_per_cm3": 4.95}, "thermal_conductivity": {"method": "Calculated by the harmonic theory of Allen and Feldman, in r²SCAN+rVV10 without spin, by our plane-wave PAW DFT code. That relaxed the cell's atoms again at its volume, to 0.003 eV/Å, and found its force constants by perturbation theory, at 300 eV and Γ. They were interpolated to 4×4×4 wavevectors, with the long-ranged forces of the Born charges. A mode's diffusivity sums its couplings to the others by the heat flux, and we gave that sum's delta function a Gaussian's standard deviation of 0.36 meV, which is four spacings of the lower half of the modes. The modes have Bose–Einstein statistics, and the structure is frozen at every temperature. Anharmonicity, the long free paths of sound waves, any electrons' heat and a film's interfaces are left out.", "known_error": "It usually reads low, and it failed its check on changes. For about 35 chalcogenide glasses and films at room temperature, it gave a median of about 0.75 of the measured value, and 0.6 to 1.15 for eight in ten. Most bulk selenides read about 0.7, as did Ge₂Sb₂Te₅, the best-measured film, while one laboratory's films and two Te-rich glasses mostly read high. It followed the changes among bulk Ge–Ga–Se glasses, but among like tellurides it did worse than assuming none. Other temperatures are unchecked, and many such glasses soften or crystallise below 600 K.", "at_300_k_w_per_m_k": 0.147, "along_x_y_and_z_at_300_k_w_per_m_k": [0.14, 0.147, 0.154], "by_temperature_w_per_m_k": {"100 K": 0.135, "150 K": 0.142, "200 K": 0.145, "250 K": 0.146, "300 K": 0.147, "400 K": 0.148, "500 K": 0.148, "600 K": 0.148}}, "dielectric_response": {"method": "Perturbation theory in r²SCAN+rVV10 by our DFT code, on one shifted k-point, with the ions' part from the harmonic modes at Γ. One soft mode can dominate that part in a cell.", "known_error": "These weren't checked against measurements, and defect levels in a quenched cell's gap can inflate them. In 99 chalcogenide cells the electronic constant was a median 6% above that of a method in VASP, and the static one 9%. In this cell, the program warned that the k-points may be too few for this response.", "electronic_dielectric_constant": 11.6, "static_dielectric_constant": 27.8, "mean_born_charges_e": {"Ge": 2.17, "Sb": 2.49, "Se": -1.8, "Te": -1.03}}, "run_times": ["r²SCAN+rVV10 relaxation, perturbation theory with a field and Allen–Feldman sums in our DFT code (97 atoms): 925 s on 16 vCPUs (AMD EPYC)."]}